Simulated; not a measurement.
{"title": "Oxidant's insertion, on α-cristobalite SiO₂(101) with 4.9 single silanols per nm²: first SiMe₃(NMe₂) binds at O–H and loses NMe₂ as HNMe₂; and in this step H₂O₂ puts one oxygen into the grafted atom's bond to Me", "sort": "oxidant's insertion", "process": "Steps of this sort occur in a co-reactant's half-cycle of atomic layer deposition. These molecules and this surface are one of many combinations that were calculated for comparison, and need not be a working process.", "equation": "O–SiMe₃* + H₂O₂ → O–SiMe₂(OMe)* + H₂O", "notation": "A star marks what is bound to the surface. The atoms before a grafted atom count the surface's hydrogens that its ligands have taken, and it may be bonded to more. Me is methyl and NMe₂ is dimethylamido.", "surface": "α-cristobalite SiO₂(101) with 4.9 single silanols per nm², carrying the product of O–H* + SiMe₃(NMe₂) → O–SiMe₃* + HNMe₂. Its Si atom is bonded to one O of the face's own", "molecules": ["SiMe₃(NMe₂), (dimethylamino)trimethylsilane (DMATMS)", "H₂O₂, hydrogen peroxide"], "series": [{"series": "on α-cristobalite SiO₂(101) with 4.9 single silanols per nm²: first a precursor of Si binds at O–H and loses NMe₂ as HNMe₂; and in this step H₂O₂ puts one oxygen into the grafted atom's bond to Me", "what_changes": "the rest of the precursor", "here": "SiMe₃(NMe₂)"}, {"series": "on α-cristobalite SiO₂(101) with 4.9 single silanols per nm²: first SiMe₃(NMe₂) binds at O–H and loses NMe₂ as HNMe₂; and in this step a molecule puts one oxygen into the grafted atom's bond to Me", "what_changes": "the molecule", "here": "H₂O₂"}], "method": {"slab": "The slab was cut from the bulk crystal, with two sheets of tetrahedra. Its lowest layers are held at the bulk's places, and their cut bonds are capped with H. Its top was annealed with the learned potential PET-MAD-S 1.6, and r²SCAN+rVV10 then chose among several forms. The cell has r²SCAN+rVV10's own lattice constants. For this record DFT relaxed all but the 40 held atoms of the slab's 124 (Si₃₃C₃H₂₄O₆₄), in a periodic cell of 12.86 by 12.86 Å at 99° (1.63 nm²) that is 25 Å high.", "dft": "Plane-wave PAW DFT in our DFT code, with a cutoff of 540 eV (around which the plane waves fade out), the Γ point alone, Gaussian smearing of 0.01 eV and a dipole correction. Each gas is one molecule in a box, at the same cutoff. Structures were converged on r²SCAN+rVV10's own forces, to 0.03 eV/Å unless a doubt says otherwise, by our optimiser, in which a learned potential only chooses the next point. Each energy is then a single point with a search for lower electronic states, magnetic ones included. The values in HSE06-D3(BJ), rev-vdW-DF2, RPBE and ωB97M-V are such single points on r²SCAN+rVV10's structures, and not those methods' own minima or saddles. RPBE has no dispersion term, so can put a state that dispersion binds, as it does a large adsorbed molecule, far too high.", "search": "Paths were searched with the potential PET-MAD (PET-MAD-S 1.6, learned from r²SCAN without spin), with D3(BJ) added. From 3 choices of reacting atoms it relaxed 341 poses with the bonds half made, tried to climb from 38 of them to saddles, and drove the bonds from 20 other starts, and found 17 paths, repeats included. A second learned potential made 184 further searches for saddles and relaxed 200 poses of the adsorbed gas. 6 of the lowest paths were then tried in DFT. The record gives one that runs downhill from the gas if there is one, and otherwise the lowest, preferring those without side reactions. Each saddle has a negative curvature in DFT, and was followed down on both sides. A lower path, or another reaction altogether, may exist. Any barrier between the gas and the path's start wasn't searched for in DFT.", "clusters": "A value “on a cluster” is the slab's in ωB97M-V, plus the named method's less ωB97M-V's on C3H12O3Si, which is cut from each structure around the reacting atoms, with H on its 1 cut bonds. A gas is its own cluster. Those runs are our DFT code's, all-electron and scalar-relativistic, with the functionals in x2c-TZVPPall with added diffuse functions, and with no counterpoise correction. CCSD(T) is on restricted Hartree–Fock orbitals, with a frozen core and frozen natural orbitals, in x2c-TZVPPall, and MP2 adds the step to x2c-QZVPPall with diffuse functions, without extrapolating. Whatever the cluster leaves out, such as most of a molecule's binding by dispersion, stays the hybrid's. As a test of the cut, the change from r²SCAN+rVV10 to ωB97M-V in the reaction energy differs by 0.00 eV between cluster and slab, or 0% of that value.", "zero_point_terms": "They are harmonic, from the vibrations of 18 atoms at and around the reacting bonds, with all the others held. Each is for r²SCAN+rVV10's own states, and needn't suit a method whose value is between others.", "warnings": "The optimiser's points go through the program's interface for dynamics, which can warn of a trajectory's energy whenever the search jumps to an unrelated structure. A real change of electronic state at a given structure shows against its single point, and is then listed as a doubt."}, "known_errors": ["This sort of step hasn't been checked against measurements. Where 17 of our saddles' energies from the gas were set against experiments, mostly for small molecules on silicon and metals, r²SCAN+rVV10 was off by 0.38 eV on average (70% of their mean size), and too low in 16. On the same structures the error was 0.30 eV (55%) in rev-vdW-DF2, 0.28 eV (51%) in RPBE.", "In 97 random steps of this kind, searched with one potential, a second search with twice the tries found a path more than 0.1 eV lower, or one with no barrier, in 16, where barriers averaged 0.9 eV. Three slower ones hadn't ended, and neither search can find a mechanism that wasn't among its routes.", "On our structures, mostly of non-metals, VASP's single points repeated 133 of r²SCAN+rVV10's barriers to 0.008 eV on average (1% of their mean size), and 159 reaction energies to 0.012 eV (1%). A finer k-mesh moved such values by under 0.01 eV on average (under 1%), and by 0.17 eV at most.", "Energies are electronic ones, extrapolated to no smearing, with no zero-point, thermal or entropy terms and no spin–orbit coupling. They hold for this slab and coverage, and the slab's size wasn't varied for this case."], "reacting_bonds": {"site_and_mechanism": "with the oxygen entering the bond", "bonds_to_form": ["Si112–O125", "C121–O125", "H127–O126"], "bonds_to_break": ["Si112–C121", "O125–O126", "O125–H127"]}, "outcome": "One saddle was found on the path.", "values": [{"quantity": "barrier", "definition": "The energy of the saddle less that of the adsorbed complex. The path itself starts 0.08 eV above the latter, and no barrier between those two was calculated.", "eV": {"r²SCAN+rVV10": 1.28, "CCSD(T) on a cluster": null, "HSE06-D3(BJ)": 1.85, "rev-vdW-DF2": 1.13, "RPBE": 1.48, "ωB97M-V": 2.06}, "agreement": "The slab's 4 methods with dispersion span 0.93 eV, or 73% of r²SCAN+rVV10's value.", "zero_point_term_to_add_eV": {"r²SCAN+rVV10": -0.04}}, {"quantity": "saddle's energy from the gas", "definition": "The energy of the saddle less that of the reactants apart. It's negative where the saddle lies below the gas's level.", "eV": {"r²SCAN+rVV10": 0.53, "CCSD(T) on a cluster": null, "HSE06-D3(BJ)": 1.14, "rev-vdW-DF2": 0.44, "RPBE": 1.18, "ωB97M-V": 1.39}, "agreement": "The slab's 4 methods with dispersion agree on the sign, and span 0.95 eV, or 179% of r²SCAN+rVV10's value. RPBE, without dispersion, has the same sign as r²SCAN+rVV10.", "zero_point_term_to_add_eV": {"r²SCAN+rVV10": 0.04}}, {"quantity": "reverse barrier", "definition": "The energy of the saddle less that of the path's end.", "eV": {"r²SCAN+rVV10": 4.85, "CCSD(T) on a cluster": null, "HSE06-D3(BJ)": 5.37, "rev-vdW-DF2": 4.54, "RPBE": 4.68, "ωB97M-V": 5.71}, "agreement": "The slab's 4 methods with dispersion span 1.17 eV, or 24% of r²SCAN+rVV10's value.", "zero_point_term_to_add_eV": {"r²SCAN+rVV10": -0.09}}, {"quantity": "adsorption energy", "definition": "The energy of the adsorbed complex less that of the reactants apart. It's negative where the gas binds, before it reacts. Only places near the reacting sites were searched.", "eV": {"r²SCAN+rVV10": -0.74, "CCSD(T) on a cluster": -0.67, "HSE06-D3(BJ)": -0.71, "rev-vdW-DF2": -0.7, "RPBE": -0.3, "ωB97M-V": -0.67}, "agreement": "The slab's 4 methods with dispersion agree on the sign, and span 0.07 eV, or 9% of r²SCAN+rVV10's value. RPBE, without dispersion, has the same sign as r²SCAN+rVV10.", "zero_point_term_to_add_eV": {"r²SCAN+rVV10": 0.08}}, {"quantity": "reaction energy", "definition": "The energy of the products apart less that of the reactants apart. It's negative where the step releases energy. The surface after was relaxed from this path's end, and may not be in its lowest form.", "eV": {"r²SCAN+rVV10": -3.61, "CCSD(T) on a cluster": -3.72, "HSE06-D3(BJ)": -3.56, "rev-vdW-DF2": -3.42, "RPBE": -3.14, "ωB97M-V": -3.65}, "agreement": "The slab's 4 methods with dispersion agree on the sign, and span 0.23 eV, or 6% of r²SCAN+rVV10's value. RPBE, without dispersion, has the same sign as r²SCAN+rVV10.", "zero_point_term_to_add_eV": {"r²SCAN+rVV10": 0.03}}, {"quantity": "reaction energy to the lowest product found", "definition": "The same equation's energy, to the lowest product of a separate search over sites and conformers, which a learned potential proposed and DFT relaxed. No path to that product was calculated. This case's series take this value. Its route or site, before it relaxed: with the oxygen entering the bond. In it Si112 is bonded to O98, O125, C117 and C121; C113 is bonded to H116, H114, H115 and O125; O125 is bonded to C113 and Si112.", "eV": {"r²SCAN+rVV10": -3.82, "HSE06-D3(BJ)": -3.78, "rev-vdW-DF2": -3.67, "RPBE": -3.37, "ωB97M-V": -3.85}, "agreement": "The slab's 4 methods with dispersion agree on the sign, and span 0.18 eV, or 5% of r²SCAN+rVV10's value. RPBE, without dispersion, has the same sign as r²SCAN+rVV10."}, {"quantity": "reaction energy before anything leaves", "definition": "The energy of the path's end less that of the reactants apart.", "eV": {"r²SCAN+rVV10": -4.32, "CCSD(T) on a cluster": -4.37, "HSE06-D3(BJ)": -4.23, "rev-vdW-DF2": -4.1, "RPBE": -3.5, "ωB97M-V": -4.31}, "agreement": "The slab's 4 methods with dispersion agree on the sign, and span 0.22 eV, or 5% of r²SCAN+rVV10's value. RPBE, without dispersion, has the same sign as r²SCAN+rVV10.", "zero_point_term_to_add_eV": {"r²SCAN+rVV10": 0.13}}, {"quantity": "desorption energy of what leaves", "definition": "The energy of the products apart less that of the path's end. It includes the surface's relaxation afterwards, and no barrier to it was searched for.", "eV": {"r²SCAN+rVV10": 0.72, "CCSD(T) on a cluster": 0.65, "HSE06-D3(BJ)": 0.66, "rev-vdW-DF2": 0.68, "RPBE": 0.35, "ωB97M-V": 0.66}, "agreement": "The slab's 4 methods with dispersion agree on the sign, and span 0.06 eV, or 8% of r²SCAN+rVV10's value. RPBE, without dispersion, has the same sign as r²SCAN+rVV10.", "zero_point_term_to_add_eV": {"r²SCAN+rVV10": -0.1}}], "rate_constants": {"about": "log₁₀ of rates in s⁻¹ over one saddle at one site, by harmonic transition-state theory. Each takes its method's energies, and r²SCAN+rVV10's quantum vibrations of the atoms that the zero-point terms cover, with those under 50 cm⁻¹ raised to that. The spread is that of the methods with dispersion. It isn't the whole error, since tunnelling, other paths, anharmonic motion and the other atoms' entropy are left out. None is given where a barrier is too low for the theory, or from a molecule that the method binds by under 3kT. They haven't been checked against measurements, and aren't rates of growth or etching.", "tables": [{"of": "From the gas over the saddle. It's for a free site and an ideal gas at 1 Torr, and holds while adsorbed molecules mostly desorb again. None is given where they would mostly fill the site.", "rates": [{"celsius": 100, "log10_per_second": {"r²SCAN+rVV10": -7.5, "HSE06-D3(BJ)": -15.7, "rev-vdW-DF2": -6.3, "RPBE": -16.3, "ωB97M-V": -19.2}, "spread_in_decades": 12.9}, {"celsius": 200, "log10_per_second": {"r²SCAN+rVV10": -5.9, "HSE06-D3(BJ)": -12.4, "rev-vdW-DF2": -4.9, "RPBE": -12.8, "ωB97M-V": -15.1}, "spread_in_decades": 10.2}, {"celsius": 300, "log10_per_second": {"r²SCAN+rVV10": -4.9, "HSE06-D3(BJ)": -10.2, "rev-vdW-DF2": -4.0, "RPBE": -10.5, "ωB97M-V": -12.4}, "spread_in_decades": 8.4}, {"celsius": 400, "log10_per_second": {"r²SCAN+rVV10": -4.1, "HSE06-D3(BJ)": -8.6, "rev-vdW-DF2": -3.4, "RPBE": -8.9, "ωB97M-V": -10.5}, "spread_in_decades": 7.1}]}, {"of": "From the adsorbed complex over the saddle. The molecule can desorb instead, so this doesn't rank gases by how readily they react.", "rates": [{"celsius": 100, "log10_per_second": {"r²SCAN+rVV10": -5.3, "HSE06-D3(BJ)": -13.0, "rev-vdW-DF2": -3.3, "RPBE": -8.0, "ωB97M-V": -15.8}, "spread_in_decades": 12.5}, {"celsius": 200, "log10_per_second": {"r²SCAN+rVV10": -1.7, "HSE06-D3(BJ)": -7.9, "rev-vdW-DF2": -0.2, "RPBE": -3.9, "ωB97M-V": -10.1}, "spread_in_decades": 9.9}, {"celsius": 300, "log10_per_second": {"r²SCAN+rVV10": 0.6, "HSE06-D3(BJ)": -4.5, "rev-vdW-DF2": 1.8, "RPBE": -1.2, "ωB97M-V": -6.3}, "spread_in_decades": 8.1}, {"celsius": 400, "log10_per_second": {"r²SCAN+rVV10": 2.2, "HSE06-D3(BJ)": -2.1, "rev-vdW-DF2": 3.2, "RPBE": 0.7, "ωB97M-V": -3.7}, "spread_in_decades": 6.9}]}, {"of": "Backwards from the path's end over the saddle. The molecule can desorb instead, so this doesn't rank gases by how readily they react.", "rates": [{"celsius": 100, "log10_per_second": {"r²SCAN+rVV10": -52.6, "HSE06-D3(BJ)": -59.5, "rev-vdW-DF2": -48.4, "RPBE": -50.2, "ωB97M-V": -64.1}, "spread_in_decades": 15.7}, {"celsius": 200, "log10_per_second": {"r²SCAN+rVV10": -39.1, "HSE06-D3(BJ)": -44.5, "rev-vdW-DF2": -35.7, "RPBE": -37.2, "ωB97M-V": -48.1}, "spread_in_decades": 12.4}, {"celsius": 300, "log10_per_second": {"r²SCAN+rVV10": -30.2, "HSE06-D3(BJ)": -34.7, "rev-vdW-DF2": -27.5, "RPBE": -28.7, "ωB97M-V": -37.7}, "spread_in_decades": 10.2}, {"celsius": 400, "log10_per_second": {"r²SCAN+rVV10": -24.0, "HSE06-D3(BJ)": -27.8, "rev-vdW-DF2": -21.6, "RPBE": -22.7, "ωB97M-V": -30.4}, "spread_in_decades": 8.8}]}]}, "notes": ["CCSD(T) on a cluster gave no energy for the saddle. A closed shell or a doublet on the cluster can't stand for the slab's spin."], "states": {"about": "All of these are r²SCAN+rVV10's, unless a key names another method. An atom's number is its place in the cell, and a bonded neighbour is any atom within about 1.3 times the sum of the covalent radii, which at a saddle can be a mere contact. Energies count from the surface before the step, with any arriving gas far away. An imaginary wavenumber is from DFT's curvature along a direction that the optimiser's model gave, so its size is a lower limit. Stiff vibrations are the harmonic ones above 1300 cm⁻¹, of the atoms around the reacting bonds alone. A slab's gap and edges are those of the whole thin slab at its k-points, surface states and underside included, so they aren't the material's own. Where a molecule has no bound empty level, its LUMO is a state of its box. The dipole is the whole cell's, and is positive where its positive end is on top.", "in_order": [{"state": "the surface before the step", "is": "a minimum", "lengths_Å": {"Si112–C121": 1.86}, "bonded_neighbours_Å": {"Si112": "O98 1.67, C121 1.86, C117 1.86, C113 1.86", "C121": "H124 1.09, H122 1.09, H123 1.09, Si112 1.86"}, "bader_charges_e": {"Si112": 3.05, "C121": -0.76}, "gap_eV": {"r²SCAN+rVV10": 5.97, "HSE06-D3(BJ)": 6.82}, "band_edges_from_the_vacuum_eV": {"r²SCAN+rVV10": {"highest_filled": -7.32, "lowest_empty": -1.35}, "HSE06-D3(BJ)": {"highest_filled": -7.99, "lowest_empty": -1.17}}, "dipole_e_Å": 0.13}, {"state": "the arriving gas", "is": "a molecule of H₂O₂", "lengths_Å": {"H127–O126": 1.88, "O125–O126": 1.45, "O125–H127": 0.97}, "stiff_vibrations_per_cm": [1332, 1444, 3758, 3761], "bonded_neighbours_Å": {"O125": "H127 0.97, O126 1.45", "O126": "H128 0.97, O125 1.45", "H127": "O125 0.97"}, "bader_charges_e": {"O125": -0.57, "O126": -0.57, "H127": 0.57}, "homo_lumo_gap_eV": {"r²SCAN+rVV10": 5.92, "HSE06-D3(BJ)": 7.33}}, {"state": "the adsorbed complex", "is": "a minimum off the path, the lowest that was found with the gas whole, which may lie at another site", "energy_eV": -0.74, "lengths_Å": {"H127–O126": 1.89, "O125–O126": 1.45, "O125–H127": 0.99, "H127–O105": 1.64, "O125–H103": 1.79}, "bonded_neighbours_Å": {"H103": "O100 0.97", "O105": "H109 0.96, Si82 1.64", "O125": "H127 0.99, O126 1.45", "O126": "H128 0.97, O125 1.45", "H127": "O125 0.99"}, "bader_charges_e": {"H103": 0.65, "O105": -1.44, "O125": -0.62, "O126": -0.6, "H127": 0.64, "sum over the atoms from the gas": 0.01}, "gap_eV": {"r²SCAN+rVV10": 5.58, "HSE06-D3(BJ)": 6.78}, "dipole_e_Å": 0.41}, {"state": "the path's start", "is": "a minimum", "energy_eV": -0.66, "lengths_Å": {"Si112–O125": 3.81, "C121–O125": 3.5, "H127–O126": 1.88, "Si112–C121": 1.86, "O125–O126": 1.45, "O125–H127": 0.98}}, {"state": "the saddle", "is": "a saddle", "energy_eV": 0.53, "lengths_Å": {"Si112–O125": 1.85, "C121–O125": 2.16, "H127–O126": 2.02, "Si112–C121": 2.13, "O125–O126": 1.81, "O125–H127": 1.0}, "angles_deg": {"C121–Si112–O125": 65, "O126–O125–Si112": 122, "H127–O125–Si112": 114, "Si112–C121–O125": 51, "O126–O125–C121": 172, "H127–O125–C121": 86, "O125–O126–H127": 30, "O125–H127–O126": 64}, "imaginary_wavenumber_per_cm": 358, "bonded_neighbours_Å": {"Si112": "O98 1.66, O125 1.85, C113 1.86, C117 1.90, C121 2.13", "C121": "H124 1.08, H123 1.09, H122 1.09, Si112 2.13", "O125": "H127 1.00, Si112 1.85", "O126": "H128 0.97", "H127": "O125 1.00"}, "bader_charges_e": {"Si112": 3.06, "C121": -0.39, "O125": -0.91, "O126": -0.82, "H127": 0.66}, "gap_eV": {"r²SCAN+rVV10": 2.6, "HSE06-D3(BJ)": 3.34}, "dipole_e_Å": 0.34}, {"state": "the path's end", "is": "a minimum", "energy_eV": -4.32, "lengths_Å": {"Si112–O125": 1.66, "C121–O125": 1.43, "H127–O126": 0.98, "Si112–C121": 2.68, "O125–O126": 2.81, "O125–H127": 1.86}, "bonded_neighbours_Å": {"Si112": "O98 1.65, O125 1.66, C113 1.84, C117 1.85", "C121": "H124 1.09, H123 1.09, H122 1.09, O125 1.43", "O125": "C121 1.43, Si112 1.66", "O126": "H128 0.96, H127 0.98", "H127": "O126 0.98"}, "bader_charges_e": {"Si112": 3.14, "C121": 0.54, "O125": -1.41, "O126": -1.19, "H127": 0.63}, "gap_eV": {"r²SCAN+rVV10": 6.14, "HSE06-D3(BJ)": 7.03}, "dipole_e_Å": 0.4}, {"state": "the surface after the step", "is": "a minimum", "lengths_Å": {"Si112–O125": 1.63, "C121–O125": 1.42, "Si112–C121": 2.68}, "bonded_neighbours_Å": {"Si112": "O125 1.63, O98 1.66, C113 1.85, C117 1.86", "C121": "H124 1.09, H123 1.09, H122 1.10, O125 1.42", "O125": "C121 1.42, Si112 1.63"}, "bader_charges_e": {"Si112": 3.15, "C121": 0.56, "O125": -1.42}, "gap_eV": {"r²SCAN+rVV10": 5.57, "HSE06-D3(BJ)": 6.55}, "band_edges_from_the_vacuum_eV": {"r²SCAN+rVV10": {"highest_filled": -7.04, "lowest_empty": -1.47}, "HSE06-D3(BJ)": {"highest_filled": -7.83, "lowest_empty": -1.28}}, "dipole_e_Å": -0.01}, {"state": "the leaving gas", "is": "a molecule of H₂O", "lengths_Å": {"H127–O126": 0.96}, "stiff_vibrations_per_cm": [1642, 3811, 3912], "bonded_neighbours_Å": {"O126": "H128 0.96, H127 0.96", "H127": "O126 0.96"}, "bader_charges_e": {"O126": -1.14, "H127": 0.57}, "homo_lumo_gap_eV": {"r²SCAN+rVV10": 7.22, "HSE06-D3(BJ)": 7.97}}]}, "structures": {"about": "Positions in Å of the reacting groups and the atoms that hold them, with the vacuum along +z. The slab is periodic in its plane, so two bonded atoms may be printed a cell apart. The minima and saddles are r²SCAN+rVV10's.", "the path's start": "O98 1.25 11.17 13.90; Si112 0.91 10.59 15.43; C113 0.32 12.04 16.43; C117 -0.42 9.29 15.30; C121 2.46 9.83 16.12; H122 2.89 9.11 15.43; H123 2.24 9.30 17.05; H124 3.21 10.59 16.35; O125 3.66 13.12 16.15; O126 3.47 14.26 15.27; H127 4.15 12.53 15.54; H128 3.97 14.94 15.74", "the saddle": "O98 1.30 11.30 13.82; Si112 1.23 10.92 15.43; C113 0.17 12.05 16.45; C117 0.20 9.33 15.39; C121 2.84 9.78 16.24; H122 2.92 9.06 15.43; H123 2.26 9.40 17.08; H124 3.82 10.10 16.58; O125 2.75 11.89 15.81; O126 2.93 13.64 15.36; H127 3.51 11.72 15.17; H128 3.05 13.93 16.27", "the path's end": "O98 1.14 11.21 13.85; Si112 0.68 10.83 15.39; C113 -0.50 12.12 16.01; C117 0.00 9.11 15.43; C121 3.03 9.93 16.29; H122 3.14 9.49 15.30; H123 2.76 9.14 17.00; H124 3.99 10.36 16.59; O125 2.05 10.96 16.31; O126 2.82 13.59 15.66; H127 2.70 12.64 15.88; H128 3.07 14.02 16.48"}, "run_times": ["search for the lowest product with the learned potential PET-MAD and D3(BJ), 2 runs (128 to 134 atoms): 604 to 613 s each on 16 vCPUs (AMD EPYC).", "first guesses at the step's saddles with the learned potential PET-MAD and D3(BJ), 2 runs (128 to 134 atoms): 273 to 548 s each on 16 vCPUs (AMD EPYC, Intel Xeon).", "relaxations with a learned potential, and not DFT, 3 runs (124 to 128 atoms): 37 to 64 s each on one shared H100.", "checks of the proposed structures with the learned potential PET-MAD and D3(BJ), 3 runs (128 to 134 atoms): 52 to 480 s each on 8 vCPUs (AMD EPYC).", "r²SCAN+rVV10 relaxation in our DFT code, with the learned potential PET-MAD choosing the steps, 15 runs (112 to 128 atoms): 32 to 183 s each on 16 vCPUs (AMD EPYC).", "r²SCAN+rVV10 single point in our DFT code, with a search for lower electronic states, 18 runs (112 to 128 atoms): 43 to 122 s each on 16 vCPUs (AMD EPYC, Intel Xeon).", "r²SCAN+rVV10 relaxation of a molecule in our DFT code, with the learned potential PET-MAD choosing the steps, 3 runs (3 to 22 atoms): 18 to 37 s each on 8 vCPUs (AMD EPYC).", "r²SCAN+rVV10 single point of a molecule in our DFT code, with a search for lower electronic states, 3 runs (3 to 22 atoms): 17 to 52 s each on 8 vCPUs (AMD EPYC).", "search for the step's paths with the learned potential PET-MAD and D3(BJ) (128 atoms): 15,467 s on 16 vCPUs (AMD EPYC).", "searches for saddles and their ends with a learned potential, and not DFT, 3 runs (128 atoms): 23 to 535 s each on one shared H100.", "turning groups about their bonds, with no energies: 3 s on 4 vCPUs (AMD EPYC).", "r²SCAN+rVV10 search for saddles and their ends in our DFT code, with the learned potential PET-MAD choosing the steps (128 atoms): 1,764 s on 16 vCPUs (AMD EPYC).", "rev-vdW-DF2 single point in our DFT code, with a search for lower electronic states, 2 runs (124 to 125 atoms): 59 to 80 s each on 16 vCPUs (AMD EPYC).", "RPBE single point in our DFT code, with a search for lower electronic states, 2 runs (124 to 125 atoms): 28 to 42 s each on 16 vCPUs (AMD EPYC).", "HSE06-D3(BJ) single point in our DFT code, with a search for lower electronic states, 2 runs (124 to 125 atoms): 13 to 18 s each on one H200.", "ωB97M-V single point in our DFT code, with a search for lower electronic states, 2 runs (124 to 125 atoms): 26 s each on one H200.", "rev-vdW-DF2 single point of a molecule in our DFT code, with a search for lower electronic states, 2 runs (3 to 4 atoms): 15 to 17 s each on 8 vCPUs (AMD EPYC).", "RPBE single point of a molecule in our DFT code, with a search for lower electronic states, 2 runs (3 to 4 atoms): 8 to 10 s each on 8 vCPUs (AMD EPYC).", "HSE06-D3(BJ) single point of a molecule in our DFT code, with a search for lower electronic states, 2 runs (3 to 4 atoms): 13 to 15 s each on 8 vCPUs (AMD EPYC, Intel Xeon).", "ωB97M-V single point of a molecule in our DFT code, with a search for lower electronic states, 2 runs (3 to 4 atoms): 37 to 41 s each on 8 vCPUs (AMD EPYC).", "rev-vdW-DF2 single points on 4 structures in our DFT code, with a search for lower electronic states (128 atoms): 254 s on 16 vCPUs (AMD EPYC).", "RPBE single points on 4 structures in our DFT code, with a search for lower electronic states (128 atoms): 244 s on 16 vCPUs (AMD EPYC).", "HSE06-D3(BJ) single points on 4 structures in our DFT code, with a search for lower electronic states (128 atoms): 76 s on one H200.", "ωB97M-V single points on 4 structures in our DFT code, with a search for lower electronic states (128 atoms): 101 s on one H200.", "r²SCAN+rVV10 force constants by finite differences in our DFT code, 5 runs (124 to 128 atoms): 1,015 to 1,925 s each on 16 vCPUs (AMD EPYC, Intel Xeon).", "r²SCAN+rVV10 force constants by finite differences in our DFT code, 2 runs (3 to 4 atoms): 50 to 62 s each on 8 vCPUs (AMD EPYC).", "single points of a molecule or a capped cluster in HSE06-D3(BJ), ωB97M-V, r²SCAN+rVV10, in a triple-zeta basis, in our DFT code, 6 runs (3 to 19 atoms): 4 to 19 s each on 8 vCPUs (Intel Xeon).", "CCSD(T) of a molecule or a capped cluster in a triple-zeta basis, with MP2 in a quadruple-zeta one, in our DFT code, 3 runs (3 to 15 atoms): 5 to 106 s each on 8 vCPUs (Intel Xeon).", "CCSD(T) of a molecule or a capped cluster in a triple-zeta basis, with MP2 in a quadruple-zeta one, in our DFT code, 3 runs (16 to 19 atoms): 45 to 76 s each on 16 vCPUs (AMD EPYC)."]}